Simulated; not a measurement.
{"formula": "Sr4GeSe5", "space_group": "I4", "property": "phonon spectrum", "method": {"name": "harmonic phonons by finite displacements in r²SCAN+rVV10", "program": "Our DFT code for the forces and phonopy 4.13 for the interpolation, with our own scripts for the force constants and sums", "known_error": "In our tests of r²SCAN, 11 of 136 crystals with a measured structure had an imaginary mode, and in 7 crystals whose lowest mode was at 20i to 73i cm⁻¹, VASP's lay within 9 cm⁻¹ of it."}, "notes": ["The LO–TO splitting is from Born charges and ε∞ found by perturbation theory in our DFT code with r²SCAN.", "The optical frequencies at Γ are without the shift of the longitudinal modes.", "The zone's boundary is listed only where a wave doubles the cell.", "A negative frequency is an imaginary one.", "Wavevectors q are in the reciprocal axes of the conventional cell. After ≡ comes the shortest equivalent one.", "The remaining notes are on the crystal's structure and ground state.", "The gap in r²SCAN+rVV10 is typically 20 to 30% too narrow, by our tests."], "caution": "Some of these results are doubtful; see the notes after them.", "values": {"has_imaginary_modes": true, "most_imaginary_frequency_cm-1": -22, "most_imaginary_at": "q = (0, 0, 2/3)", "highest_frequency_cm-1": 220, "optical_frequencies_at_gamma_cm-1": [18, 18, 73, 79, 79, 79, 98, 100, 105, 105, 105, 109, 116, 116, 133, 138, 148, 148, 150, 154, 154, 156, 156, 159, 163, 163, 189], "highest_longitudinal_frequency_at_gamma_cm-1": 220, "frequencies_at_zone_boundary_cm-1": {"q = (1/2, 0, 1/2)": [-8, 33, 59, 68, 70, 80, 82, 91, 92, 100, 104, 110, 111, 114, 117, 126, 128, 132, 133, 137, 144, 146, 150, 156, 158, 163, 164, 174, 177, 212], "q = (0, 0, 1) ≡ (1, 0, 0)": [19, 19, 54, 54, 59, 61, 70, 70, 70, 71, 79, 79, 101, 118, 121, 133, 133, 136, 136, 148, 148, 152, 154, 154, 160, 161, 167, 167, 167, 190], "q = (1/2, 1/2, 0)": [22, 40, 49, 60, 63, 63, 65, 70, 86, 90, 91, 97, 100, 103, 106, 114, 123, 126, 140, 145, 150, 151, 152, 156, 157, 162, 163, 183, 186, 192]}, "dispersion_cm-1": {"(ζ, 0, 0)": {"ζ = 0": [0, 0, 0, 18, 71, 73, 79, 79, 82, 98, 100, 105, 105, 109, 112, 116, 121, 133, 138, 148, 150, 150, 154, 156, 156, 158, 159, 163, 189, 206], "ζ = 1/2*": [21, 32, 37, 56, 60, 64, 70, 73, 82, 83, 94, 96, 101, 103, 110, 119, 126, 131, 144, 147, 150, 152, 154, 155, 158, 161, 164, 165, 190, 194], "ζ = 1": [19, 19, 54, 54, 59, 61, 70, 70, 70, 71, 79, 79, 101, 118, 121, 133, 133, 136, 136, 148, 148, 152, 154, 154, 160, 161, 167, 167, 167, 190]}, "(ζ, ζ, 0)": {"ζ = 0": [0, 0, 0, 18, 71, 73, 79, 79, 82, 98, 100, 105, 105, 109, 112, 116, 121, 133, 138, 148, 150, 150, 154, 156, 156, 158, 159, 163, 189, 206], "ζ = 1/4*": [20, 25, 35, 52, 63, 67, 70, 81, 83, 87, 89, 92, 100, 107, 116, 123, 126, 133, 136, 145, 150, 151, 154, 155, 157, 159, 162, 169, 190, 201], "ζ = 1/2": [22, 40, 49, 60, 63, 63, 65, 70, 86, 90, 91, 97, 100, 103, 106, 114, 123, 126, 140, 145, 150, 151, 152, 156, 157, 162, 163, 183, 186, 192]}, "(0, 0, ζ)": {"ζ = 0": [0, 0, 0, 18, 18, 75, 79, 79, 79, 98, 100, 105, 105, 105, 109, 116, 116, 133, 138, 148, 148, 154, 154, 156, 156, 159, 163, 163, 174, 220], "ζ = 1/2*": [-26, 17, 46, 47, 68, 86, 89, 91, 93, 105, 108, 108, 111, 112, 120, 126, 129, 135, 137, 146, 148, 150, 152, 153, 153, 165, 165, 166, 168, 212], "ζ = 1": [19, 19, 54, 54, 59, 61, 70, 70, 70, 71, 79, 79, 101, 118, 121, 133, 133, 136, 136, 148, 148, 152, 154, 154, 160, 161, 167, 167, 167, 190]}}, "density_of_states": {"bin_width_cm-1": 20, "percent_of_modes": [2, 4, 5, 11, 14, 14, 12, 20, 10, 3, 3], "percent_imaginary": 0.8}, "mean_frequency_cm-1": null, "zero_point_energy_meV_per_atom": null, "vibrational_entropy_J_per_K_mol_atoms": null, "isochoric_heat_capacity_J_per_K_mol_atoms": null}, "structure": {"cell": {"a": 9.719, "c": 6.2}, "sites": [["Sr", "8c", 0.0997, 0.3, 0], ["Ge", "2a", 0, 0, 0.4629], ["Se", "2a", 0, 0, 0.056], ["Se", "8c", 0.0968, 0.2913, 0.4988]], "relaxed_in": "r²SCAN+rVV10", "starting_structure": "a calculated one from the Alexandria database"}, "ground_state": {"method": "r²SCAN+rVV10", "program": "our DFT code", "energy_above_hull_meV_per_atom": 57, "magnetic_order": "none"}, "notes_on_the_results": {"notes": ["The force constants are from frozen waves at 4 distinct wavevectors, on a superlattice that is at least 12 Å across. One more wave was calculated, where the interpolation was imaginary.", "There are imaginary modes at 2 of the 5 wavevectors that were calculated. The lowest calculated mode is 22i cm⁻¹ at q = (0, 0, 2/3). It has 60% of its kinetic energy on Ge, 30% on Se and 10% on Sr, and moves the atoms mostly perpendicular to c. Ge moves furthest. So the crystal would probably distort at 0 K, unless zero-point motion prevents it. Heat can make such a structure stable, which harmonic phonons can't show.", "The sums over the modes don't count as values, since they need every mode to be real. With every imaginary mode, which is 0.8% of all, taken as a real one of the same size, the sums over the zone give a mean frequency of 115 cm⁻¹, a zero-point energy of 21.5 meV per atom, and at 298 K an entropy of 42.9 and a heat capacity of 24.2 J/(K·mol of atoms).", "The dispersion's lines are in the reciprocal axes of the conventional cell, and run from Γ up to the wave that doubles the primitive cell. A point with * is interpolated, which is least sure for the lowest branches, and can make a real mode imaginary. At ζ = 0 the longitudinal modes have their shift for that direction. A mode with * that lies below the lowest calculated one may be the interpolation's own error. Here the interpolation may well make the lowest modes too soft."]}, "run_times": {"this_property": ["Our DFT code, r²SCAN+rVV10 single point, 18 runs (10 atoms): from 15 s (48 k-points) to 33 s (64 k-points) on 4 vCPUs (AMD EPYC), summing to 8.3 min.", "Our DFT code, r²SCAN+rVV10 single point, 71 runs: from 11 s (20 atoms, 32 k-points) to 26 s (30 atoms, 16 k-points) on 16 vCPUs (AMD EPYC), summing to 22 min.", "Our DFT code, r²SCAN DFPT permittivity and Born charges with their ground state (10 atoms, 48 k-points, further k-points of its own for the field's response): 38 s on 16 vCPUs (AMD EPYC).", "phonopy, phonon spectrum and thermal properties from given force constants (10 atoms): 3 s on 4 vCPUs (AMD EPYC).", "phonopy, phonon density of states from given force constants (10 atoms): 2 s on 4 vCPUs (AMD EPYC).", "phonopy, phonon dispersion from given force constants (10 atoms): 2 s on 4 vCPUs (AMD EPYC).", "Together these used 6.5 vCPU-hours."]}}